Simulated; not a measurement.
{"defect": "W in place of Ga", "passivant": "H", "place": "2.4 Å into the amorphous InGaZnO₄ from interface 1, amorphous InGaZnO₄ under amorphous Al₂O₃", "stack": "amorphous Al₂O₃ on amorphous InGaZnO₄", "series": ["H beside an impurity on one Ga site of amorphous InGaZnO₄ (at Ga3) in a stack of amorphous Al₂O₃ on amorphous InGaZnO₄, by the impurity", "H beside W on the Ga site of amorphous InGaZnO₄ in a stack of amorphous Al₂O₃ on amorphous InGaZnO₄, by its depth at interface 1, amorphous InGaZnO₄ under amorphous Al₂O₃"], "model": "The clean cell has 270 atoms and is 11.0 × 11.0 Å in the plane. It repeats 14 Å of amorphous InGaZnO₄ and 11 Å of amorphous Al₂O₃, with no vacuum. The periodic stack has 14 Å of amorphous InGaZnO₄ and 11 Å of amorphous Al₂O₃, with two abrupt interfaces and no hydrogen. Both glasses were melted and quenched together, with walls to keep their cations from mixing, on the learned potential NEP89, and then annealed on the learned potential PET-MAD, while a restraint kept the layers from polarising along the normal. This one was chosen from 8 that r²SCAN relaxed, by their energies, gaps, built-in fields and odd coordinations. r²SCAN aged it by keeping whichever of 630 local disturbances lowered it, and relaxed its atoms and its period at a fixed area. The disorder of so small a cell leaves a built-in field of about 0.4 V/nm in the amorphous InGaZnO₄, in r²SCAN. It is one model of many possible local structures.", "method": "Plane-wave PAW DFT in our DFT code, with waves that fade out about a cutoff of 510 eV and end at 561, the one k-point (¼, ¼, ¼) and 0.01 eV of Gaussian smearing. The meta-GGA r²SCAN and the screened hybrid HSE06 each relaxed all the atoms, at a fixed lattice. The learned potential PET-MAD, which knows no charge, relaxed 82 starts of the bare defect and 74 with the passivant, and proposed their forms. Rough neutral single points, and then the relaxed states' orbitals, suggested which charges could be stable with the Fermi level between about 0.0 and 2.9 eV on HSE06's scale below. No charge past ±4 was tried, nor past ±2 in a cell that differs from the clean one only by an O atom or an added H. r²SCAN relaxed the likeliest forms, and any that were built by rule, with the charge +3, +2, +1 or 0 when bare and +4, +3, +2, +1 or 0 with the passivant. In each charge that the bare defect or the passivated one held, it also relaxed any new form among the lowest two that another learned potential found from those forms and 32 or more distortions. For the bare and the passivated defect that search had two rounds, whose starts and forms are counted together, repeats included. The second had more and other distortions, and handed up to twice as many forms to r²SCAN. In the end, in the model of the images, one Gaussian and its dipole were replaced, unless that gave a lower energy, by three Gaussian charges of either sign, at the defect's centre and 4 Å above and below it, which add up to its own and are fitted to the far atoms' potential. The forms were then ranked again. HSE06 relaxed the lowest of them, and further starts. Each charge's lowest state was then solved again with a free spin and a search for lower electronic states. A charge counts only if it stays at the defect, and its periodic images are removed by this study's own solution of Komsa and Pasquarello's model for layered dielectrics. The single points are only of the charges that HSE06 holds. So small a cell can't show a shallow level. A layer's band edges are calculated apart, in the same functional on a k-mesh, and lined up by the potential at its inner atoms. They are the bulk material's, and lack a thin layer's confinement, though a monolayer's are those of the lone sheet. A crystal's have r²SCAN's shift from spin–orbit coupling, which nothing else has, and a glass's lie in the tails of its bands. No energy has vibrations or temperature.", "known_errors": "Against 10 measured activation energies of H₂'s reaction with dangling bonds and of the H's loss, with zero-point terms, HSE06 was 0.35 eV off on average (16% of their size). That missed our marks, but beat predicting no change between like cases. The others' mean misses were: HISS 0.36 eV (17%), r²SCAN 0.39 eV (18%). At the Si and Ge of a channel, its barriers counted from H₂ in the gas were on average 0.33 eV too low (21%), and its energies to free an H atom 0.48 eV too high (18%). Some of the measured barriers count from H₂ dissolved in the oxide, which could move that first error by 0.1 eV (6%) either way. Those are all in Si, SiGe, SiC or SiO₂, and no other material's, passivant's or step's energy was checked. r²SCAN's anharmonic X–H stretches were on average 2.6% from 12 measured ones, some of them on free surfaces. That failed our check, as it did no better between like cases than predicting no change. Against 10 measured levels of dangling bonds at Si and SiC under SiO₂, HSE06 was 0.58 eV off on average (28% of the gap). That failed our check, as it did no better between like cases than predicting no change. On Si its +1/0 levels were on average 0.31 eV too low (28%), and its 0/−1 levels 0.13 eV too high (12%). On SiC those of a C adatom over a second-layer C, which may not be the measured centre, were 2.01 eV too high (62%). Against 46 measured levels of main-group defects in bulk crystals, placed in the middle of such stacks' channels, HSE06 gave a value for 43, and was 0.13 eV off on average (7% of the gap). That missed our marks, but beat predicting no change between like cases. Against 24 measured levels of transition metals placed likewise, HSE06 was 0.18 eV off on average (13% of the gap). That passed our check. Against 9 measured levels in insulators, which are less surely assigned, HSE06 gave a value for 7, and was 0.54 eV off on average (8% of the insulator's calculated gap), mostly too low. That missed our marks, but beat predicting no change between like cases. Against 36 measured valence offsets at insulators, HSE06 was 0.73 eV off on average (36% of their size), mostly too low. That missed our marks, but beat predicting no change between like cases. HSE06's isotropic hyperfine couplings were a median of 22% from 9 measured ones. That missed our marks, but beat predicting no change between like cases. This stack's HSE06 barrier for holes from amorphous InGaZnO₄ into amorphous Al₂O₃, as a mean over its interfaces, is 1.21 eV (127%) under one laboratory's measurement, and has the opposite sign, so which side's band edge is the higher is probably wrong here. A 4×4 k-mesh moved r²SCAN's formation energies of seven defects by up to 0.03 eV (about 1%) in a stack on Si that is 12 Å wide, and a Si vacancy's by 0.18 eV (about 5%) in one of 11 Å. The search for forms had one round unless the method says two, and it can miss a lower one, above all in a glass. After one round, a harder search put some charge over 0.1 eV lower in r²SCAN in 18 of 70 random defects, by 0.55 eV on average (19% of those formation energies) and up to 1.3. After two, a third round did so in 8 of 50 others, by 0.47 eV on average (23% of those formation energies) and up to 1.0. A state with fewer than two unpaired electrons had our DFT code's light search for lower electronic states, and its standard one lowered none of 180 such states. In 139 defects, VASP's r²SCAN levels on the same structures differed by 0.02 eV on average (0.8% of the first layer's HSE06 gap). In 73 cases drawn at random, a wider search from another seed found a passivated form over 0.1 eV lower in r²SCAN for 21, by up to 3.44 eV (74% of its binding energy). In 69 cases, VASP's r²SCAN binding energy on the same structures differed by 0.03 eV on average (0.5%).", "notes": ["The lone interstitial: In HSE06's charge +1 it brings the new bonds Ga18–O129, In24–O110, In24–O231, In37–O72, In37–O218, In39–O117, Zn41–O258, Zn43–O85, Zn44–O104 and O90–H271. In HSE06's charge +1 the stack has rebonded well beyond the defect, and an atom over 5 Å away has moved by over 1 Å. Its energy and levels include that rearrangement.", "In HSE06 the valence band of amorphous Al₂O₃ reaches into the gap of amorphous InGaZnO₄, to 0.41 eV, so a level or a Fermi level under that lies in that band.", "Bare: A level within about 1 eV of an edge of amorphous InGaZnO₄ may be that of a carrier which the glass traps by itself, beside the defect.", "With the passivant: None of the other charges that were tried gave HSE06 a deep level in that range. This cell can't show a shallow level."], "conventions": "Edges, levels and orbitals count from each functional's own valence edge of amorphous InGaZnO₄, where that layer comes nearest to the bare defect, though a lone interstitial inside that layer counts from the edge at its own place. A built-in field makes that edge vary with depth, which moves any energy that changes the charge. A binding energy is what it takes to remove the passivant, and a reaction energy is negative where passivation gives energy off. An energy at an edge or at mid-gap has the Fermi level there in amorphous InGaZnO₄, and each defect in its lowest held charge. Atoms keep their numbers in the clean stack, added ones follow those, and z runs across the layers. Each near atom is at its periodic image nearest the defect, so a bond may cross the cell's edge. An IAO charge is an atom's charge in our DFT code's intrinsic atomic orbitals.", "band_edges_eV": {"HSE06": {"amorphous InGaZnO₄": {"valence": 0.0, "conduction": 2.62}, "amorphous Al₂O₃": {"valence": 0.41, "conduction": 5.85}}, "HISS": {"amorphous InGaZnO₄": {"valence": 0.0, "conduction": 3.55}, "amorphous Al₂O₃": {"valence": 0.35, "conduction": 6.85}}, "TASK": {"amorphous InGaZnO₄": {"valence": 0.0, "conduction": 2.47}, "amorphous Al₂O₃": {"valence": 0.32, "conduction": 6.43}}, "r²SCAN": {"amorphous InGaZnO₄": {"valence": 0.0, "conduction": 1.51}, "amorphous Al₂O₃": {"valence": 0.38, "conduction": 4.76}}}, "binding_energy_eV": {"against a free H atom": {"at the valence edge": {"HSE06": 5.67, "HISS": 6.29, "r²SCAN": 4.7}, "at mid-gap": {"HSE06": 4.35, "HISS": 4.51, "r²SCAN": 3.94}, "at the conduction edge": {"HSE06": 2.94, "HISS": 1.97, "r²SCAN": 3.19}}}, "reaction_energy_at_mid-gap_eV": {"exchanging atoms with H₂ molecules": {"HSE06": -2.09, "HISS": -2.25, "r²SCAN": -1.61}}, "effect on the gap of amorphous InGaZnO₄": {"bare, it has a deep level in the gap; with the passivant, it has the charge +4 across the gap, as a fixed charge or an ionised donor": ["HSE06", "HISS"], "bare, it has the charge +3 across the gap, as a fixed charge or an ionised donor; with the passivant, it has the charge +4 across the gap, as a fixed charge or an ionised donor": ["r²SCAN"]}, "lowest_held_charges_as_the_Fermi_level_rises_through_that_gap": {"bare": {"HSE06": ["+3", "+2"], "HISS": ["+3", "+2"], "TASK": ["+3", "+2"], "r²SCAN": ["+3"]}, "passivated": {"HSE06": ["+4"], "HISS": ["+4"], "r²SCAN": ["+4"]}}, "charge_transition_levels_eV": {"bare": {"+3/+2": {"HSE06": 2.52, "HISS": 2.79, "TASK": 2.21, "r²SCAN": 1.82}}, "passivated": "No deep level was found."}, "agreement_of_the_functionals": {"spread_of_the_binding_energy_at_mid-gap": "0.57 eV, or 13% of HSE06's binding energy", "all_give_the_reaction_with_the_elements_one_sign": true, "all_give_one_effect_on_the_gap": false}, "bare_at_mid-gap_in_HSE06": [{"charge": "+3", "net_spin_moment_mu_B": 0, "atoms": [{"atom": "W271", "bonds_angstrom": {"O266": 1.764, "O268": 1.852, "O138": 1.858, "O103": 1.953, "O74": 2.117, "O224": 2.18}, "iao_charge": 1.99}, {"atom": "Ga6", "bonds_angstrom": {"O258": 1.816, "O224": 1.841, "O85": 1.857, "O103": 1.925}, "bond_angles_degrees": [82.6, 100.8, 114.3, 118.3, 118.6, 122.7], "iao_charge": 1.08, "iao_charge_in_the_clean_stack": 1.07}, {"atom": "O266", "bonds_angstrom": {"W271": 1.764, "Zn47": 2.237}, "bond_angles_degrees": [104.4], "iao_charge": -0.73, "iao_charge_in_the_clean_stack": -1.01}, {"atom": "Ga13", "bonds_angstrom": {"O245": 1.805, "O129": 1.837, "O85": 1.86, "O95": 1.879}, "bond_angles_degrees": [99.7, 102.6, 103.2, 106.6, 107.5, 135.1], "iao_charge": 1.05, "iao_charge_in_the_clean_stack": 1.02}, {"atom": "O258", "bonds_angstrom": {"Ga6": 1.816, "Zn50": 1.964, "In23": 2.119}, "bond_angles_degrees": [102.1, 107.9, 139.8], "iao_charge": -0.93, "iao_charge_in_the_clean_stack": -0.93}, {"atom": "Ga14", "bonds_angstrom": {"O84": 1.814, "O264": 1.831, "O260": 1.928, "O115": 2.005}, "bond_angles_degrees": [81.5, 97.6, 104.9, 111.6, 121.6, 132.4], "iao_charge": 1.12, "iao_charge_in_the_clean_stack": 1.07}, {"atom": "O138", "bonds_angstrom": {"W271": 1.858, "Zn44": 2.087, "In38": 2.218}, "bond_angles_degrees": [100.7, 101.3, 129.2], "iao_charge": -0.83, "iao_charge_in_the_clean_stack": -0.88}, {"atom": "Zn50", "bonds_angstrom": {"O195": 1.94, "O258": 1.964, "O243": 1.983, "O75": 2.035}, "bond_angles_degrees": [82.4, 92.7, 97.2, 121.7, 126.2, 137.7], "iao_charge": 1.52, "iao_charge_in_the_clean_stack": 1.53}], "new_bonds_angstrom": {"Ga6–O258": 1.82, "Ga14–O115": 2.0, "Zn60–O126": 2.23, "O74–W271": 2.12, "O103–W271": 1.95, "O138–W271": 1.86, "Al146–O213": 2.09, "O224–W271": 2.18, "O266–W271": 1.76, "O268–W271": 1.85}, "broken_bonds_angstrom": {"Ga6–O266": 3.59, "Ga13–O258": 2.99, "Ga14–O138": 3.01, "Zn50–O224": 3.45, "Zn60–O129": 2.47}, "largest_move_of_a_host_atom_angstrom": {"within 5 Å": 1.1, "beyond": 0.45}, "localised_orbitals": [{"eV": 3.46, "spin": "both", "filling": 0.0, "share_on_the_near_atoms": 0.66, "largest_shares": {"W271": 0.36, "O266": 0.06}}, {"eV": 3.85, "spin": "both", "filling": 0.0, "share_on_the_near_atoms": 0.51, "largest_shares": {"W271": 0.25, "O266": 0.04, "In38": 0.04}}, {"eV": 4.83, "spin": "both", "filling": 0.0, "share_on_the_near_atoms": 0.61, "largest_shares": {"W271": 0.32, "O266": 0.07, "O138": 0.06, "O268": 0.05}}], "included_correction_for_periodic_images_eV": 0.86}], "passivated_in_HSE06": [{"charge": "+4", "net_spin_moment_mu_B": 0, "atoms": [{"atom": "W271", "bonds_angstrom": {"O266": 1.764, "O268": 1.84, "O138": 1.844, "O103": 1.897, "O74": 2.115, "O224": 2.34}, "iao_charge": 1.99}, {"atom": "H272", "bonds_angstrom": {"O84": 0.972}, "iao_charge": 0.38}, {"atom": "Ga6", "bonds_angstrom": {"O258": 1.811, "O224": 1.843, "O85": 1.851, "O103": 1.925}, "bond_angles_degrees": [85.3, 100.5, 115.2, 115.8, 118.7, 122.2], "iao_charge": 1.08, "iao_charge_in_the_clean_stack": 1.07}, {"atom": "O266", "bonds_angstrom": {"W271": 1.764, "Zn59": 2.182, "Zn47": 2.205}, "bond_angles_degrees": [105.1, 109.1, 135.8], "iao_charge": -0.75, "iao_charge_in_the_clean_stack": -1.01}, {"atom": "Ga7", "bonds_angstrom": {"O225": 1.844, "O119": 1.912, "O117": 1.919, "O102": 1.932, "O83": 2.233}, "iao_charge": 1.14, "iao_charge_in_the_clean_stack": 1.17}, {"atom": "O84", "bonds_angstrom": {"H272": 0.972, "Ga14": 1.818, "Zn59": 2.089}, "bond_angles_degrees": [105.7, 108.7, 127.5], "iao_charge": -0.82, "iao_charge_in_the_clean_stack": -0.89}, {"atom": "Ga13", "bonds_angstrom": {"O245": 1.807, "O129": 1.832, "O95": 1.872, "O85": 1.874}, "bond_angles_degrees": [97.8, 102.2, 103.0, 106.2, 111.0, 134.0], "iao_charge": 1.06, "iao_charge_in_the_clean_stack": 1.02}, {"atom": "O258", "bonds_angstrom": {"Ga6": 1.811, "Zn50": 1.959, "In23": 2.136}, "bond_angles_degrees": [101.7, 105.6, 141.7], "iao_charge": -0.93, "iao_charge_in_the_clean_stack": -0.93}], "new_bonds_angstrom": {"Ga6–O258": 1.81, "Ga7–O83": 2.23, "Ga7–O117": 1.92, "Ga14–O115": 1.97, "Zn59–O224": 2.23, "Zn60–O126": 2.13, "O74–W271": 2.12, "O84–H272": 0.97, "O103–W271": 1.9, "O138–W271": 1.84, "Al146–O213": 2.1, "O224–W271": 2.34, "O266–W271": 1.76, "O268–W271": 1.84}, "broken_bonds_angstrom": {"Ga6–O266": 3.48, "Ga7–O84": 3.34, "Ga13–O258": 3.01, "Ga14–O138": 3.05, "In31–O117": 2.75, "Zn50–O224": 3.47, "Zn60–O129": 2.66}, "largest_move_of_a_host_atom_angstrom": {"within 5 Å": 1.21, "beyond": 0.56}, "localised_orbitals": [{"eV": 3.43, "spin": "both", "filling": 0.0, "share_on_the_near_atoms": 0.8, "largest_shares": {"W271": 0.45, "O266": 0.07}}, {"eV": 3.78, "spin": "both", "filling": 0.0, "share_on_the_near_atoms": 0.51, "largest_shares": {"W271": 0.28, "O266": 0.05}}, {"eV": 3.91, "spin": "both", "filling": 0.0, "share_on_the_near_atoms": 0.47, "largest_shares": {"W271": 0.24, "O266": 0.05}}], "included_correction_for_periodic_images_eV": 1.02, "near_atoms_angstrom": {"O138": [-0.57, 0.64, -0.59], "O84": [1.59, -0.18, 0.86], "Zn59": [0.96, -1.67, -0.46], "O266": [-0.97, -1.69, 0.57], "W271": [-1.97, -0.52, -0.3], "H272": [1.97, 0.52, 0.3], "Ga14": [0.64, 0.59, 2.2], "O224": [-0.68, -1.55, -1.96], "Zn44": [-1.27, 2.37, 0.35], "O241": [1.94, -0.76, -2.05], "O74": [-2.87, 1.39, -0.29], "O268": [-3.05, -0.53, 1.19], "O102": [3.28, 1.57, -0.71], "O103": [-3.18, -1.38, -1.48], "Ga2": [3.59, 0.12, -1.88], "Ga6": [-2.11, -2.51, -2.61], "Zn47": [-2.27, -3.23, 1.46], "Ga12": [-4.06, 1.25, 1.12], "O225": [3.02, 2.07, 2.48], "Ga7": [4.1, 2.03, 0.98], "O85": [-2.11, -4.31, -2.18], "O119": [5.22, 0.5, 1.21], "O117": [3.85, 3.91, 0.68], "O258": [-2.5, -2.59, -4.38], "Zn50": [-0.78, -2.48, -5.3], "O83": [-4.94, 2.88, 1.62], "O129": [-2.97, 4.17, -3.02], "O245": [-0.22, 4.99, -3.5], "Ga13": [-1.94, -5.46, -3.65], "In23": [-3.67, -3.69, -5.79], "O95": [-2.15, -5.25, -5.5]}}], "hydrogen's_vibrations_in_r²SCAN": {"charge": "+4", "stretches_with_only_that_bond's_atoms_moving_per_cm": [{"bond": "O84–H272", "length_angstrom": 0.975, "with_H": {"harmonic": 3535, "anharmonic_fundamental": 3298}, "with_D": {"harmonic": 2574, "anharmonic_fundamental": 2449}}], "harmonic_modes_of_its_H_with_all_other_atoms_held_per_cm": [668, 1104, 3431], "their_zero_point_energy_eV": {"H": 0.323, "D": 0.228}}, "higher_forms_with_the_passivant": {"charge +4": {"HSE06": [{"eV_higher": 0.41, "net_spin_moment_mu_B": 0, "new_bonds_angstrom": {"Ga6–O258": 1.8, "Ga14–O115": 1.98, "Zn47–O240": 2.19, "Zn57–O247": 2.13, "Zn60–O126": 2.14, "O74–H272": 0.98, "O103–W271": 2.0, "O138–W271": 1.81, "Al146–O213": 2.09, "O224–W271": 2.03, "O266–W271": 1.71, "O268–W271": 1.8}, "broken_bonds_angstrom": {"Ga6–O266": 3.71, "Ga13–O258": 3.11, "Ga14–O138": 3.11, "Zn50–O224": 3.39, "Zn57–O140": 2.95, "Zn59–O266": 2.75, "Zn60–O129": 2.85, "Al180–O268": 2.57}}], "r²SCAN": [{"eV_higher": 0.31, "net_spin_moment_mu_B": 0, "new_bonds_angstrom": {"Ga6–O258": 1.8, "Ga14–O115": 1.99, "Zn47–O240": 2.19, "Zn57–O247": 2.11, "Zn60–O126": 2.14, "O74–H272": 0.99, "O103–W271": 2.03, "O138–W271": 1.82, "Al146–O213": 2.09, "O224–W271": 2.02, "O266–W271": 1.72, "O268–W271": 1.82}, "broken_bonds_angstrom": {"Ga6–O266": 3.76, "Ga13–O258": 3.13, "Ga14–O138": 3.06, "Zn50–O224": 3.35, "Zn57–O140": 3.0, "Zn59–O266": 2.74, "Zn60–O129": 2.83, "Al180–O268": 2.47}}, {"eV_higher": 0.84, "net_spin_moment_mu_B": 0, "new_bonds_angstrom": {"Ga6–O258": 1.91, "In31–O106": 2.21, "In40–O206": 2.32, "Zn47–O240": 2.11, "Zn57–O247": 2.21, "O74–W271": 2.16, "O103–W271": 2.05, "O132–W271": 1.98, "O138–W271": 1.9, "O246–H272": 0.98, "O266–W271": 1.8, "O268–W271": 1.78}, "broken_bonds_angstrom": {"Ga6–O266": 2.8, "Ga12–O268": 2.49, "In24–O132": 3.23, "In31–O206": 2.65, "In36–O206": 2.51, "In38–O138": 3.02, "In40–O103": 3.35, "In40–O246": 3.12, "Zn41–O132": 2.45, "Zn47–O266": 3.37, "Zn57–O140": 2.53, "Zn60–O263": 2.39}}, {"eV_higher": 1.08, "net_spin_moment_mu_B": 0, "new_bonds_angstrom": {"Ga6–O78": 2.16, "Ga6–O258": 1.81, "Ga14–O115": 2.01, "Zn47–O240": 2.03, "Zn57–O247": 2.12, "Zn60–O126": 2.19, "O74–H272": 0.97, "O103–W271": 2.15, "O138–W271": 1.9, "Al146–O213": 2.12, "O224–W271": 1.93, "O246–W271": 2.23, "O266–W271": 1.75, "O268–W271": 1.85}, "broken_bonds_angstrom": {"Ga6–O266": 4.21, "Ga13–O258": 3.24, "Ga14–O138": 3.33, "In40–O246": 2.89, "Zn47–O266": 2.81, "Zn50–O224": 3.29, "Zn57–O140": 2.9, "Zn60–O129": 2.58}}, {"eV_higher": 1.36, "net_spin_moment_mu_B": 0, "new_bonds_angstrom": {"Ga6–O258": 1.84, "Ga14–O115": 1.99, "Zn47–O240": 2.19, "O74–W271": 2.06, "O103–W271": 2.0, "O138–W271": 1.88, "Al146–O213": 2.07, "O224–W271": 2.01, "O266–W271": 1.73, "O268–W271": 2.05, "O268–H272": 0.97}, "broken_bonds_angstrom": {"Ga6–O266": 3.62, "Ga14–O138": 3.01, "Zn47–O266": 2.57, "Zn50–O224": 3.46, "Zn59–O266": 2.7, "Al180–O268": 2.37}}, {"eV_higher": 1.45, "net_spin_moment_mu_B": 0, "new_bonds_angstrom": {"Ga6–O258": 1.81, "Ga14–O115": 1.98, "Zn47–O240": 2.22, "Zn57–O247": 2.13, "Zn60–O126": 2.16, "O74–W271": 2.04, "O103–W271": 1.95, "O138–W271": 1.86, "Al146–O213": 2.08, "O224–W271": 2.05, "O266–W271": 1.98, "O266–H272": 0.97, "O268–W271": 1.78}, "broken_bonds_angstrom": {"Ga6–O266": 3.73, "Ga12–O268": 2.53, "Ga13–O258": 3.08, "Ga14–O138": 3.12, "Zn47–O266": 2.9, "Zn50–O224": 3.47, "Zn57–O140": 2.9, "Zn60–O129": 2.72}}]}}, "charges_tried_and_not_held_with_the_passivant": {"HSE06": {"+3": "an electron lay in the stack's own empty states, wholly or in part"}, "r²SCAN": {"+3": "an electron lay in the stack's own empty states, wholly or in part", "+1": "an electron lay in the stack's own empty states, wholly or in part", "0": "an electron lay in the stack's own empty states, wholly or in part"}}, "run_times": ["r²SCAN relaxation in our DFT code, 62 runs (270 to 271 atoms): 71 to 1,101 s each on 16 vCPUs (AMD EPYC, Intel Xeon).", "search of the defect's forms with the learned potential PET-MAD, 6 runs (270 to 271 atoms): 269 to 614 s each on 16 vCPUs (AMD EPYC, Intel Xeon).", "r²SCAN single point with a search for lower states in our DFT code, 10 runs (270 to 271 atoms): 125 to 330 s each on 16 vCPUs (AMD EPYC).", "r²SCAN rough single points on the proposed forms in our DFT code, 21 runs (270 to 271 atoms): 34 to 185 s each on 16 vCPUs (AMD EPYC).", "relaxations with a learned potential, and not DFT, 14 runs (270 to 271 atoms): 9 to 26 s each on one shared H100.", "HSE06 relaxation in our DFT code, 8 runs (270 to 271 atoms): 19 to 95 s each on one H200.", "HSE06 single point with a search for lower states in our DFT code, 5 runs (270 to 271 atoms): 35 to 44 s each on one H200.", "HSE06 relaxation in our DFT code, 3 runs (270 to 271 atoms): 25 to 38 s each on one H100.", "HSE06 single point with a search for lower states in our DFT code, 2 runs (270 to 271 atoms): 38 to 59 s each on one H100.", "HSE06 relaxation in our DFT code (271 atoms): 1,084 s on 16 vCPUs (Intel Xeon).", "r²SCAN single point with a search for lower states in our DFT code (271 atoms): 15 s on one H100.", "HISS single point with a search for lower states in our DFT code, 2 runs (270 atoms): 71 to 109 s each on one H200.", "HISS single point with a search for lower states in our DFT code, 2 runs (270 to 271 atoms): 56 to 63 s each on one H100.", "TASK single point with a search for lower states in our DFT code, 3 runs (270 atoms): 129 to 485 s each on 16 vCPUs (AMD EPYC).", "r²SCAN relaxation in our DFT code (270 atoms): 15 s on one H100.", "r²SCAN displacements of hydrogen in our DFT code (271 atoms): 1,015 s on 16 vCPUs (AMD EPYC 9755)."]}